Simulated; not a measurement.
{"formula": "Sr2MnReO6", "space_group": "P2_1/c", "property": "magnetic ground state among collinear orders", "method": {"name": "r²SCAN+U (U = 1.7 eV on Mn)", "program": "dft", "known_error": "On oxides and halides with a U in our tests, it told rightly whether a magnet has a net moment or is an antiferromagnet in 158 of 184, missed measured ordered moments by 0.3 μB on average, and gave an order to 10 of 11 that really have none. Its competing phases and elements may have used one too. Put on one zero, their energies agreed within 0.13 meV per atom in nine of ten, but about one magnetic run in fifty ended in another state."}, "notes": ["The moments are spins alone, and a site's is that within a sphere whose radius is about 0.4 of its atom's shortest bond. That holds only a third to three quarters of a 4d or 5d ion's spin.", "A label such as O3 counts that element's sites, in the structure's order.", "The values with spin–orbit coupling rest on a further run, with no atom moved and the spins started along c. All the others leave it out.", "The magnetic orders were compared without spin–orbit coupling, which is strong on Re, and can change which is lowest."], "caution": "Some of these results are doubtful; see the notes after them.", "values": {"magnetic_order": "ferrimagnetic", "kind_of_order_is_decided_in_this_method": true, "net_moment_μB_per_formula_unit": 4.0, "magnetisation_T": 0.36, "site_moments_μB": {"Mn": 4.13, "Re": -0.36, "O3": 0.04}, "spin_polarisation_at_fermi_level_percent": -100, "whole_band_gap_of_the_insulating_spin_eV": 1.08, "with_spin_orbit": {"sizes_of_spin_moments_μB": {"Mn": 4.13, "Re": 0.35}, "net_spin_moment_μB_per_formula_unit": 4.03}, "without_it_on_the_same_k_points": {"sizes_of_spin_moments_μB": {"Mn": 4.13, "Re": 0.36}, "net_spin_moment_μB_per_formula_unit": 4.0}, "list_of_orders": [{"order": "the ground state's order (spins opposed in all of the Mn–Re pairs at 3.99 Å, all at 4.03 Å and none of the Mn–Mn pairs at 5.63 Å)", "energy_meV_per_magnetic_atom": -60}, {"order": "spins opposed in half of the Mn–Re pairs at 3.99 Å, all at 4.03 Å and all of the Mn–Mn pairs at 5.63 Å", "energy_meV_per_magnetic_atom": -51}, {"order": "spins opposed in half of the Mn–Re pairs at 3.99 Å, all at 4.03 Å and none of the Mn–Mn pairs at 5.63 Å", "energy_meV_per_magnetic_atom": -50}, {"order": "parallel spins (0.5 μB on Re)", "energy_meV_per_magnetic_atom": 0}]}, "measured": ["Measured: saturation moment per atom 0.28 μB (double perovskite, 4.2 K, at 5 T)."], "structure": {"cell": {"a": 5.651, "b": 5.638, "c": 9.839, "beta": 125.31}, "sites": [["Sr", "4e", 0.2513, 0.027, 0.748], ["Mn", "2a", 0, 0, 0], ["Re", "2d", 0.5, 0, 0.5], ["O", "4e", 0.205, 0.0076, 0.2622], ["O", "4e", 0.2589, 0.705, 0.0301], ["O", "4e", 0.332, 0.2334, 0.0292]], "relaxed_in": "r²SCAN+U (U = 1.7 eV on Mn)", "starting_structure": "a calculated one from the Open Quantum Materials Database"}, "ground_state": {"method": "r²SCAN+U", "program": "dft", "energy_above_hull_meV_per_atom": 0}, "notes_on_the_results": {"notes": ["By their coarse meshes of k-points, the list's energies can be several meV off.", "The polarisation is averaged over about 0.1 eV, and is negative since it favours the minority spin.", "Spins are opposed in all of the Mn–Re pairs at 3.99 Å and in all at 4.01 Å. The pairs that O bridges at over 140° are Mn–O–Re at 3.99 Å (159 to 160°) and 4.01 Å (162°), all opposed.", "This is the lowest state found from 19 collinear starts. The list's distances and energies, per Mn or Re atom, are from rougher runs with fewer k-points, on the structure relaxed from parallel spins. With the two compared states relaxed and with the full k-points, this state lies 63 meV per Mn or Re atom below parallel spins. The list leaves out further states, from −46 up.", "The electrons with a U may settle in several states, and this is the lowest that a search found in this cell.", "It is a half-metal, with its gap in the majority spin.", "The crystal comes out as a metal with its U, which suits insulators: a U favours moments, and an order of charges or orbitals that would open a gap can be missed."]}}